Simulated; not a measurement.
{"property": "core-level binding energies and their shifts (XPS)", "surface": "amorphous InGaZnO₄ with 6.9 OH per nm²", "species": "SiH3(NSi2H6) (trisilylamine), adsorbed whole. 1 of its Si is bonded to 1 O of the surface. It accepts 1 hydrogen bond.", "structure_from": "r²SCAN+rVV10 in our DFT code relaxed it, after a search with a learned potential. It's the lowest structure found in which the adsorbate stays whole, but the search also met a lower product of a reaction. In that functional it lies at -0.88 eV from the clean slab and the free adsorbate.", "series": ["Core levels after adsorption of the monoaminosilanes on amorphous InGaZnO₄ with 6.9 OH per nm², changing the amino group", "Core levels after adsorption of SiH3(NSi2H6) on hydroxylated amorphous oxides, changing the oxide"], "slab": "The slab was cut from a glass that the learned potential PET-MAD-S 1.6 quenched from the melt, and that r²SCAN+rVV10 relaxed to zero stress. Its lower part is held, and carries three split water molecules. That potential placed the water, and annealed the slab, and r²SCAN+rVV10 then chose among several forms. Here its cell has 55 O, 12 Zn, 12 In, 12 Ga, 23 H, 3 Si and N in all, on 1.16 nm², which makes 0.86 of the added species per nm². This is one patch of 1.2 nm² of one glass, whose sites differ from each other and from other patches'. The clean face is metastable, as a rearranged form of a slab of 105 atoms lies about 0.4 eV lower in r²SCAN+rVV10.", "definition": "A binding energy is the energy that takes one electron out of that atom's core shell, with the other electrons relaxed and the nuclei held, as in the main line of an X-ray photoelectron spectrum (XPS). It counts from the clean face's vacuum level, with the substrate's own lines held where they are on the clean face, as spectra are aligned in practice. A measured spectrum counts from the sample's Fermi level, and so lies several eV lower, so it's the distances between the lines here, the substrate's included, that compare with one. A shift is this line less the other, so that a positive one is a higher binding energy. Its initial-state part is the change in the depth of the shell's Kohn–Sham level without a hole, and its final-state part is the rest, which is negative where the hole is better screened. Satellites, multiplets and vibrations are left out.", "method": "Plane-wave PAW DFT in VASP 6.6.1, in r²SCAN, HSE06 and PBEsol, all on that one structure, with a cutoff of 450 eV, real-space projectors, Gaussian smearing of 0.05 eV, the Γ point, and the Coulomb kernel cut off across the vacuum. The PAW files are O, Zn, In_d, Ga_d, H, Si_GW and N_GW. Each energy is the difference of two self-consistent total energies, with and without the hole (ΔSCF). The hole is spherical and has no spin, and the rest of the core is frozen. The runs have no spin. The electron leaves the slab. Our own classical correction turns the thin slab, with a hole in every cell, into a thick solid with one hole. It treats the hole as a charge in a layered dielectric (after Komsa and Pasquarello, Phys. Rev. Lett. 110, 095505, 2013), whose permittivity is the slab's own answer to a field in r²SCAN. With a hole the bands' fillings are held, with few or no empty bands, so VASP's warnings of too few bands and of their order are expected. The energy is minimised until a step gains under 3 meV, or for at most 16 steps (twice, if those still gain over 30), in PBEsol from the ground state's orbitals, and then in each other functional from the last one's. That aims at the state which grows out of the ground state, though where the hole pulls an empty level down, electrons can drift into it. Charges are Bader's, from critic2, and count the hole's own. They're only a rough guide to a shift, since a hole makes its atom's basin swell, and the border between two atoms of one element moves easily. So a species' gain of Bader electrons overstates what the hole draws from the slab, most of all where its atom is bonded to the surface. A bond here is a distance within about 0.4 Å of the sum of two covalent radii.", "scale": "The calculation gives only differences, so each functional is made to match one measured line of each element, which no shift depends on: Si 2p3/2 at 107.1 eV in SiH4 gas (our estimate from the 107.3 eV that Ozaki et al., 2016 give for Si 2p, which we take for the doublet's centre); N 1s at 405.52 eV in NH3 gas (as given by Jana and Herbert, 2023); O 1s at 539.9 eV in H2O gas (as given by Ozaki et al., 2016); Ga 2p3/2 at 1116.4 eV from the Fermi level in gallium (as given by the X-Ray Data Booklet), with HSE06 made to match r²SCAN on GaMe3 gas instead; In 3d5/2 at 443.9 eV from the Fermi level in indium (as given by the X-Ray Data Booklet), with HSE06 made to match r²SCAN on InMe3 gas instead; Zn 2p3/2 at 1021.8 eV from the Fermi level in zinc (as given by the X-Ray Data Booklet), with HSE06 made to match r²SCAN on ZnMe2 gas instead. ", "known_errors": "Our lab check was on OH, water and small molecules on oxides, half of them on TiO₂. r²SCAN missed 14 measured shifts between two lines of one element in one sample by 0.30 eV on average, or 11% of their mean size (HSE06 by 0.31 eV and PBEsol by 0.29 eV), and by 1.1 at most, and had the right sign in 14 of the 14 of 0.2 eV or more. It missed 4 distances between lines of unlike elements by 0.34 eV on average, or 0.16% (HSE06 by 0.26 eV and PBEsol by 0.53 eV), and by 0.5 at most. That met our own marks. It had no case like this one, with such a species on this sort of substrate, so these values' errors may be larger. The scale of Ga, In and Zn is set in a metallic crystal, and carries over to other materials less well. On such scales r²SCAN's binding energies of gases were off from measurements by -0.1 to +0.1 eV for Sn, -1.2 to -0.3 eV for Ti, -1.1 to -0.3 eV for Cr, +0.3 to +0.4 eV for Fe and +0.2 to +0.9 eV for Co (at most 0.3%), and no other element was tested. A distance between such a line and another element's has that error too, and shifts between like compounds should be surer. On the molecules by which we chose the PAW files, r²SCAN's shifts differed on average from those of all-electron PySCF, whose whole core relaxes, by 0.18 eV for Si (7%; 6 molecules; 0.11 eV in the final-state part alone), 0.04 eV for N (1%; 8 molecules; 0.02 eV in the final-state part alone), 0.03 eV for O (2%; 8 molecules; 0.05 eV in the final-state part alone), 0.04 eV for Ga (2%; 4 molecules; 0.29 eV in the final-state part alone), 0.04 eV for In (2%; 3 molecules; 0.08 eV in the final-state part alone) and 0.14 eV for Zn (6%; 3 molecules; 0.29 eV in the final-state part alone). In tests on a few insulators and semiconductors, a line moved by 0.03 eV on average and 0.16 at most with the holes twice as far apart, at the same coverage (21 holes, in PBEsol); by 0.03 eV on average and 0.10 at most with a thicker slab (9 holes, in PBEsol); by 0.01 eV on average and 0.08 at most with a finer k-mesh (15 holes, in PBEsol); by 0.03 eV on average and 0.13 at most with a cutoff of 600 eV and exact projectors (9 holes, in r²SCAN). Between our thin slabs of one compound, the distance of the substrate's own lines from each other varies by up to about 0.4 eV (0.7 in SrTiO₃). No shift of a surface species from a free molecule was checked against measurements, and such a one also has the error of the face's vacuum level. The lines are for this coverage, and include the field of the species in the other cells. In three PBEsol tests outside metals, a quarter of the coverage moved a line by 0.14 to 0.37 eV, or 14 to 27% of the species' change to the vacuum level. A line also depends on its structure: bonds 0.02 Å shorter moved one molecule's Hf 4f by 0.22 eV.", "substrate": {"about": "Its own lines are of a hole on one atom near the clean slab's middle, which is only 5 Å under its outermost atoms, moved by their initial-state shifts to the mean of that element's atoms there.", "binding_energy_eV": {"In 3d5/2": {"r²SCAN": 448.97, "HSE06": 449.05, "PBEsol": 448.82}, "Ga 2p3/2": {"r²SCAN": 1121.72, "HSE06": 1121.84, "PBEsol": 1121.49}, "Zn 2p3/2": {"r²SCAN": 1025.85, "HSE06": 1025.97, "PBEsol": 1025.75}, "O 1s": {"r²SCAN": 534.55, "HSE06": 534.54, "PBEsol": 534.64}}, "standard_deviation_of_those_atoms'_levels_in_r²SCAN_eV": {"In": 0.35, "Ga": 0.36, "Zn": 0.21, "O": 0.43}, "electronic_permittivity_in_the_slab's_middle_in_r²SCAN": 4.0, "change_of_the_vacuum_level_from_the_clean_face's_in_r²SCAN_eV": 0.13}, "lines": [{"line": "Si 2p3/2", "atom": "Si1", "which_is": "Si in SiH3(NSi2H6), bonded to 3 H and N, and to O of the surface", "atoms_like_it_with_itself": 1, "bond_lengths_ang": {"H": [1.48, 1.49, 1.49], "N": [1.87], "surface O": [2.0]}, "height_over_the_clean_face's_outermost_heavy_atom_ang": 0.5, "binding_energy_eV": {"r²SCAN": 105.77, "HSE06": 105.85, "PBEsol": 105.59}, "shifts": [{"from": "free SiH3(NSi2H6)'s Si bonded to 3 H and N", "eV": {"r²SCAN": -1.38, "HSE06": -1.3, "PBEsol": -1.51}, "initial-state_part_in_r²SCAN_eV": -0.15, "final-state_part_in_r²SCAN_eV": -1.23}], "in_r²SCAN": {"bader_charge_without_and_with_the_hole_e": [2.79, 2.16], "species'_gain_of_bader_electrons_with_the_hole": 0.21, "correction_for_the_hole's_images_already_included_eV": 2.99}}, {"line": "N 1s", "atom": "N2", "which_is": "N in SiH3(NSi2H6), bonded to 3 Si", "atoms_like_it_with_itself": 1, "bond_lengths_ang": {"Si": [1.72, 1.74, 1.87]}, "hydrogen_bonds": ["accepted from O, 1.85 Å from the H"], "height_over_the_clean_face's_outermost_heavy_atom_ang": 0.9, "binding_energy_eV": {"r²SCAN": 402.2, "HSE06": 402.27, "PBEsol": 402.28}, "shifts": [{"from": "free SiH3(NSi2H6)'s N bonded to 3 Si", "eV": {"r²SCAN": -1.67, "HSE06": -1.6, "PBEsol": -1.73}, "initial-state_part_in_r²SCAN_eV": -0.44, "final-state_part_in_r²SCAN_eV": -1.23}], "in_r²SCAN": {"bader_charge_without_and_with_the_hole_e": [-2.28, -1.72], "species'_gain_of_bader_electrons_with_the_hole": 0.14, "correction_for_the_hole's_images_already_included_eV": 3.05}}, {"line": "Si 2p3/2", "atom": "Si3", "which_is": "Si in SiH3(NSi2H6), bonded to 3 H and N", "atoms_like_it_with_itself": 2, "bond_lengths_ang": {"H": [1.49, 1.49, 1.49], "N": [1.74]}, "height_over_the_clean_face's_outermost_heavy_atom_ang": 2.2, "binding_energy_eV": {"r²SCAN": 105.87, "HSE06": 105.92, "PBEsol": 105.73}, "shifts": [{"from": "free SiH3(NSi2H6)'s Si bonded to 3 H and N", "eV": {"r²SCAN": -1.29, "HSE06": -1.24, "PBEsol": -1.38}, "initial-state_part_in_r²SCAN_eV": -0.35, "final-state_part_in_r²SCAN_eV": -0.94}], "in_r²SCAN": {"bader_charge_without_and_with_the_hole_e": [2.72, 2.05], "species'_gain_of_bader_electrons_with_the_hole": 0.1, "range_of_the_like_atoms'_initial-state_shifts_from_this_one_eV": [0.0, 0.17], "correction_for_the_hole's_images_already_included_eV": 3.22}}, {"line": "O 1s", "atom": "O4", "which_is": "surface O bonded to H and Ga, and to Si of the species", "atoms_like_it_with_itself": 1, "bond_lengths_ang": {"H": [0.99], "Ga": [1.82], "species Si": [2.0]}, "hydrogen_bonds": ["donated to O, 1.77 Å from the H"], "height_over_the_clean_face's_outermost_heavy_atom_ang": 0.2, "binding_energy_eV": {"r²SCAN": 536.91, "HSE06": 536.93, "PBEsol": 536.87}, "shifts": [{"from": "the substrate's own line", "eV": {"r²SCAN": 2.36, "HSE06": 2.39, "PBEsol": 2.23}, "initial-state_part_in_r²SCAN_eV": 1.06, "final-state_part_in_r²SCAN_eV": 1.3}], "in_r²SCAN": {"bader_charge_without_and_with_the_hole_e": [-1.41, null], "correction_for_the_hole's_images_already_included_eV": 2.88}}], "agreement_of_the_functionals": {"shifts_whose_sign_they_agree_on": 4, "shifts_whose_sign_they_disagree_on": 0, "their_mean_span": "0.16 eV, or 9% of the shifts' mean size"}, "clean_face's_top_atoms'_binding_energies_in_r²SCAN_eV": ["O bonded to H, Ga and In, 2.7 Å deep: 535.99", "O bonded to H, Ga and In, 0.3 Å deep: 537.20", "O bonded to H and Ga, 0.0 Å deep: 536.09", "O bonded to H and Ga, 0.4 Å deep: 536.46", "O bonded to H and 2 Zn, 1.8 Å deep: 536.45", "O bonded to H, In and Zn, 0.5 Å deep: 535.83"], "structure": {"about": "In Å, with z along the outward normal. The atoms with lines are numbered, and the rest of the species and the slab's nearest atoms follow.", "cell_ang": [[10.829, 0.0, 0.0], [0.318, 10.751, 0.0], [0.0, 0.0, 26.0]], "atoms": ["Si1 0.00 0.00 0.00", "N2 -0.84 -1.62 0.38", "Si3 -1.97 -1.58 1.70", "O4 1.02 1.69 -0.35", "H -1.31 -1.38 3.02", "H -2.73 -2.85 1.74", "H -2.94 -0.47 1.49", "Si -0.13 -3.13 -0.05", "H -0.21 -4.11 1.08", "H -0.85 -3.78 -1.19", "H 1.30 -2.99 -0.41", "H -0.41 0.66 1.26", "H 1.35 -0.60 -0.19", "H -0.78 0.34 -1.22", "H 0.52 2.54 -0.37", "Ga 2.36 1.73 -1.59", "H -2.10 -1.53 -0.97", "H -0.21 4.92 -0.37", "O -2.60 -1.50 -1.81", "O 0.03 4.15 -0.90", "Ga -1.48 -1.44 -3.29", "O 1.56 6.09 -2.98", "Zn 3.03 -4.37 -2.28", "O 2.92 0.24 -2.48", "H 2.82 -5.50 0.02", "O 0.40 -1.76 -3.01", "O 2.22 3.22 -2.66", "Ga 2.20 -1.34 -3.03", "Ga 0.87 4.47 -2.49", "O 3.54 -2.58 -2.60", "H 5.07 -0.40 -0.01", "O -1.74 -3.03 -4.19", "O 4.15 2.00 -1.11", "O 3.46 -5.43 -0.70", "O 5.53 -0.45 -0.85", "O -1.94 -0.08 -4.41", "In 0.66 7.32 -4.44"]}, "run_times": ["the ground state of a slab in VASP, in PBEsol and then r²SCAN and then HSE06, with its answer to a field (118 atoms): 1,754 s on 16 vCPUs (AMD EPYC).", "a core hole of a slab in VASP, in PBEsol and then r²SCAN and then HSE06, 4 runs (118 atoms): 778 to 1,751 s each on 16 vCPUs (AMD EPYC, Intel Xeon)."]}